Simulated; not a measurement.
{"formula": "MnPdRhSe4", "space_group": "Cm", "property": "electric field gradients and quadrupole couplings", "method": {"name": "r²SCAN", "program": "dft", "known_error": "In our tests on 74 crystals, none a known magnet or with a U, 83 quadrupole couplings lay typically 10% from the measured ones, but small ones can be far off, and in four salts with nearly degenerate d orbitals Fe's Mössbauer splittings were mostly 1.6 to 3 times too large."}, "notes": ["The gradients are for atoms at rest. Vzz is the tensor's principal value of largest size. A coupling is the size of eQVzz/h, for the isotope's tabulated quadrupole moment Q (Stone, IAEA, INDC(NDS)-0833, 2021). A site's number counts its element's sites in the structure's order.", "The gradients are those of the magnetic state, whose order, uneven filling of the orbitals or slight distortion can give a site a gradient or an asymmetry that the structure's symmetry forbids. Where it makes a site's atoms differ, the largest is given. An NQR line leaves out the hyperfine field of that order, which would split it.", "The remaining notes are on the crystal's structure and ground state.", "A non-collinear magnetic order, of which none was calculated, may be lower.", "Without a U, r²SCAN can turn an insulating sulfide or selenide with moments into a metal, as r²SCAN did GaV₄S₈ in our tests, though most such metals had no gap in HSE06 either.", "r²SCAN can give a metal moments that are too large, or that the real one lacks, and can choose the wrong order."], "caution": "Some of these results are doubtful; see the notes after them.", "structure": {"cell": {"a": 13.092, "b": 3.756, "c": 6.523, "beta": 119.51}, "sites": [["Mn", "2a", 0, 0, 0], ["Pd", "2a", 0.2541, 0, 0.2731], ["Rh", "2a", 0.7443, 0, 0.7373], ["Se", "2a", 0.13, 0, 0.4772], ["Se", "2a", 0.3634, 0, 0.0305], ["Se", "2a", 0.6291, 0, 0.9611], ["Se", "2a", 0.869, 0, 0.548]], "relaxed_in": "r²SCAN", "starting_structure": "a calculated one from the Open Quantum Materials Database"}, "values": {"sites": {"Mn": {"Vzz_1e21_V_per_m2": -1.23, "asymmetry": 0.24, "Vzz_axis": "at 66° to its shortest bond (to Se)", "isotope": "55Mn", "quadrupole_coupling_size_MHz": 9.85, "highest_NQR_line_MHz": 2.92}, "Pd": {"Vzz_1e21_V_per_m2": null}, "Rh": {"Vzz_1e21_V_per_m2": 2.31, "asymmetry": 0.71}, "Se1": {"Vzz_1e21_V_per_m2": -4.13, "asymmetry": 0.74}, "Se2": {"Vzz_1e21_V_per_m2": -5.32, "asymmetry": 0.13}, "Se3": {"Vzz_1e21_V_per_m2": 2.69, "asymmetry": 0.99}, "Se4": {"Vzz_1e21_V_per_m2": 3.12, "asymmetry": 0.7}}}, "ground_state": {"method": "r²SCAN", "program": "dft", "energy_above_hull_meV_per_atom": 85, "magnetic_order": "antiferromagnetic"}, "notes_on_the_results": {"notes": ["In 10²¹ V/m², Vzz comes out as +1.32 (asymmetry 0.47) at Pd. That isn't given as a value, since it's what is left of large parts that cancel, on which our codes have disagreed.", "By Löwdin's projections, Mn's d orbitals hold 5.43 electrons, and dxy + dx²−y² − (dxz + dyz)/2 − dz² is −0.04, with z along the axis of Vzz. These counts move charge from anions to cations, so they compare only between sites with like neighbours, and to about 0.03 electron. A positive imbalance makes Vzz more positive, but uneven p orbitals, which aren't counted, often outweigh it.", "At Rh, Se1, Se2, Se3 and Se4, a coarser mesh of k-points may change the gradient by up to a quarter, or by 0.04 × 10²¹ V/m² where it is small.", "Where the asymmetry is near 1, Vzz's sign and axis say little."]}, "run_times": {"this_property": ["r²SCAN single point with electric field gradients, 2 runs (14 atoms, spin-polarised): 73 s (324 k-points) and 2.4 min (672 k-points) on 16 vCPUs (AMD EPYC).", "r²SCAN single point (14 atoms, 324 k-points, spin-polarised): 1.8 min on 16 vCPUs (AMD EPYC).", "Together these used 86 vCPU-minutes."]}}